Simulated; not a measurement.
{"defect": "a vacancy of O", "passivant": "F", "place": "5.5 Å into the amorphous HfO₂ from interface 1, amorphous HfO₂ under amorphous Al₂O₃", "stack": "amorphous HfO₂ on amorphous Al₂O₃", "series": ["the passivants of one O vacancy (at O90, a vacancy of O) in a stack of amorphous HfO₂ on amorphous Al₂O₃, by the passivant", "F at the O vacancy of amorphous HfO₂ in a stack of amorphous HfO₂ on amorphous Al₂O₃, by its depth at interface 1, amorphous HfO₂ under amorphous Al₂O₃"], "model": "The clean cell has 250 atoms and is 11.0 × 11.0 Å in the plane. It repeats 12 Å of amorphous HfO₂ and 11 Å of amorphous Al₂O₃, with no vacuum. The periodic stack has 12 Å of amorphous HfO₂ and 11 Å of amorphous Al₂O₃, with two abrupt interfaces and no hydrogen. Both glasses were melted and quenched together, with walls to keep their cations from mixing, on the learned potential NEP89, and then annealed on the learned potential PET-MAD, while a restraint kept the layers from polarising along the normal. This one was chosen from 8 that r²SCAN relaxed, by their energies, gaps, built-in fields and odd coordinations. r²SCAN aged it by keeping whichever of 210 local disturbances lowered it, and relaxed its atoms and its period at a fixed area. It is one model of many possible local structures.", "method": "Plane-wave PAW DFT in our DFT code, with waves that fade out about a cutoff of 510 eV and end at 561, the one k-point (¼, ¼, ¼) and 0.01 eV of Gaussian smearing. The meta-GGA r²SCAN and the screened hybrid HSE06 each relaxed all the atoms, at a fixed lattice. The learned potential PET-MAD, which knows no charge, relaxed 36 starts of the bare defect and 46 with the passivant, and proposed their forms. Rough neutral single points, and then the relaxed states' orbitals, suggested which charges could be stable with the Fermi level between about -0.3 and 5.6 eV on HSE06's scale below. No charge past ±4 was tried, nor past ±2 in a cell that differs from the clean one only by an O atom or an added H. r²SCAN relaxed the likeliest forms, and any that were built by rule, with the charge +2, +1, 0 or −1 when bare and +3, +2, +1 or 0 with the passivant. In each charge that the bare defect or the passivated one held, it also relaxed any new form among the lowest two that another learned potential found from those forms and 32 or more distortions. For the bare and the passivated defect that search had two rounds, whose starts and forms are counted together, repeats included. The second had more and other distortions, and handed up to twice as many forms to r²SCAN. HSE06 relaxed the lowest of them, and further starts. Each charge's lowest state was then solved again with a free spin and a search for lower electronic states. A charge counts only if it stays at the defect, and its periodic images are removed by this study's own solution of Komsa and Pasquarello's model for layered dielectrics. The single points are only of the charges that HSE06 holds. So small a cell can't show a shallow level. A layer's band edges are calculated apart, in the same functional on a k-mesh, and lined up by the potential at its inner atoms. They are the bulk material's, and lack a thin layer's confinement, though a monolayer's are those of the lone sheet. A crystal's have r²SCAN's shift from spin–orbit coupling, which nothing else has, and a glass's lie in the tails of its bands. No energy has vibrations or temperature.", "known_errors": "Against 10 measured activation energies of H₂'s reaction with dangling bonds and of the H's loss, with zero-point terms, HSE06 was 0.35 eV off on average (16% of their size). That missed our marks, but beat predicting no change between like cases. The others' mean misses were: HISS 0.36 eV (17%), r²SCAN 0.39 eV (18%). At the Si and Ge of a channel, its barriers counted from H₂ in the gas were on average 0.33 eV too low (21%), and its energies to free an H atom 0.48 eV too high (18%). Some of the measured barriers count from H₂ dissolved in the oxide, which could move that first error by 0.1 eV (6%) either way. Those are all in Si, SiGe, SiC or SiO₂, and no other material's, passivant's or step's energy was checked. r²SCAN's anharmonic X–H stretches were on average 2.6% from 12 measured ones, some of them on free surfaces. That failed our check, as it did no better between like cases than predicting no change. Against 10 measured levels of dangling bonds at Si and SiC under SiO₂, HSE06 was 0.58 eV off on average (28% of the gap). That failed our check, as it did no better between like cases than predicting no change. On Si its +1/0 levels were on average 0.31 eV too low (28%), and its 0/−1 levels 0.13 eV too high (12%). On SiC those of a C adatom over a second-layer C, which may not be the measured centre, were 2.01 eV too high (62%). Against 46 measured levels of main-group defects in bulk crystals, placed in the middle of such stacks' channels, HSE06 gave a value for 43, and was 0.13 eV off on average (7% of the gap). That missed our marks, but beat predicting no change between like cases. Against 24 measured levels of transition metals placed likewise, HSE06 was 0.18 eV off on average (13% of the gap). That passed our check. Against 9 measured levels in insulators, which are less surely assigned, HSE06 gave a value for 7, and was 0.54 eV off on average (8% of the insulator's calculated gap), mostly too low. That missed our marks, but beat predicting no change between like cases. Against 36 measured valence offsets at insulators, HSE06 was 0.73 eV off on average (36% of their size), mostly too low. That missed our marks, but beat predicting no change between like cases. HSE06's isotropic hyperfine couplings were a median of 22% from 9 measured ones. That missed our marks, but beat predicting no change between like cases. This stack's HSE06 barrier for electrons from amorphous HfO₂ into amorphous Al₂O₃, as a mean over its interfaces, is 0.35 eV (126%) under the difference of their measured barriers on Si, and has the opposite sign, so which side's band edge is the higher is probably wrong here. A 4×4 k-mesh moved r²SCAN's formation energies of seven defects by up to 0.03 eV (about 1%) in a stack on Si that is 12 Å wide, and a Si vacancy's by 0.18 eV (about 5%) in one of 11 Å. The search for forms had one round unless the method says two, and it can miss a lower one, above all in a glass. After one round, a harder search put some charge over 0.1 eV lower in r²SCAN in 18 of 70 random defects, by 0.55 eV on average (19% of those formation energies) and up to 1.3. After two, a third round did so in 8 of 50 others, by 0.47 eV on average (23% of those formation energies) and up to 1.0. A state with fewer than two unpaired electrons had our DFT code's light search for lower electronic states, and its standard one lowered none of 180 such states. In 139 defects, VASP's r²SCAN levels on the same structures differed by 0.02 eV on average (0.8% of the first layer's HSE06 gap). In 73 cases drawn at random, a wider search from another seed found a passivated form over 0.1 eV lower in r²SCAN for 21, by up to 3.44 eV (74% of its binding energy). In 69 cases, VASP's r²SCAN binding energy on the same structures differed by 0.03 eV on average (0.5%).", "notes": ["The lone interstitial: In HSE06's charge −1 it brings the new bonds Hf3–O86, Hf6–O79, Hf6–F251, Hf7–O111, Hf8–F251, Hf9–O249, Hf26–O90, Hf28–F251, Hf37–O90, Hf40–F251 and O109–Al170. Charge +3, +2 and +1 is lower in part of the gap, with holes in a new bond between two of the stack's anions beside the F. At the valence edge only the ion is used, since such a glass can trap holes in that way by itself. In HSE06's charge −1 the stack has rebonded well beyond the defect, and an atom over 5 Å away has moved by over 1 Å. Its energy and levels include that rearrangement.", "In HSE06 the conduction band of amorphous Al₂O₃ reaches into the gap of amorphous HfO₂, to 5.26 eV, so a level or a Fermi level over that lies in that band.", "Bare: In charge +1 the atoms ended in different forms in HSE06 and r²SCAN, so part of their difference is one of structure.", "Bare: No vacancy was annealed. An ionic glass can close up around an ionised one, so charge +2 may reach lower forms, which would raise its levels. In two bulk cells of amorphous IGZO, anneals gained 0.5 to 0.9 eV, though much of that may have been the glass's own ageing.", "Bare: A level within about 1 eV of an edge of amorphous HfO₂ may be that of a carrier which the glass traps by itself, beside the defect.", "With the passivant: In HSE06's charge +1 the stack has rebonded well beyond the defect, and an atom over 5 Å away has moved by over 1 Å. Its energy and levels include that rearrangement.", "With the passivant: Other charges were tried only in r²SCAN, which gave none that HSE06 took up. This cell can't show a shallow level.", "Bare: In HSE06's charge +2 and +1 the atoms that have moved or rebonded reach nearly or right across the cell, so that form may need its own periodic images. "], "conventions": "Edges, levels and orbitals count from each functional's own valence edge of amorphous HfO₂, where that layer comes nearest to the bare defect, though a lone interstitial inside that layer counts from the edge at its own place. A built-in field makes that edge vary with depth, which moves any energy that changes the charge. A binding energy is what it takes to remove the passivant, and a reaction energy is negative where passivation gives energy off. An energy at an edge or at mid-gap has the Fermi level there in amorphous HfO₂, and each defect in its lowest held charge. Atoms keep their numbers in the clean stack, added ones follow those, and z runs across the layers. Each near atom is at its periodic image nearest the defect, so a bond may cross the cell's edge. An IAO charge is an atom's charge in our DFT code's intrinsic atomic orbitals.", "band_edges_eV": {"HSE06": {"amorphous HfO₂": {"valence": 0.0, "conduction": 5.55}, "amorphous Al₂O₃": {"valence": -0.17, "conduction": 5.26}}, "HISS": {"amorphous HfO₂": {"valence": 0.0, "conduction": 6.36}, "amorphous Al₂O₃": {"valence": -0.25, "conduction": 6.26}}, "TASK": {"amorphous HfO₂": {"valence": 0.0, "conduction": 5.32}, "amorphous Al₂O₃": {"valence": -0.13, "conduction": 5.99}}, "r²SCAN": {"amorphous HfO₂": {"valence": 0.0, "conduction": 4.44}, "amorphous Al₂O₃": {"valence": -0.12, "conduction": 4.26}}}, "binding_energy_eV": {"against a free F atom": {"with both in charge +1": {"HSE06": 7.04, "HISS": 7.26, "r²SCAN": 7.31}, "at the valence edge": {"HSE06": 2.39, "HISS": 2.0, "r²SCAN": 3.51}, "at mid-gap": {"HSE06": 5.17, "HISS": 5.18, "r²SCAN": 5.73}, "at the conduction edge": {"HSE06": 5.64, "HISS": 5.73, "r²SCAN": 6.21}}, "against interstitial F, as found at one place 5.2 Å into the amorphous HfO₂": {"at the valence edge, with that as the fluoride ion": {"HSE06": 1.07, "r²SCAN": 1.03}, "at mid-gap, with that as the fluoride ion": {"HSE06": 1.07, "r²SCAN": 1.03}, "at the conduction edge, with that as the fluoride ion": {"HSE06": -1.23, "r²SCAN": -0.71}}}, "reaction_energy_at_mid-gap_eV": {"exchanging atoms with F₂ molecules": {"HSE06": -4.39, "HISS": -4.53, "r²SCAN": -4.88}, "from HF, giving off 1/2 H₂": {"HSE06": -1.48, "HISS": -1.49, "r²SCAN": -2.06}}, "effect on the gap of amorphous HfO₂": {"bare, it has a deep level in the gap; with the passivant, it has the charge +1 across the gap, as a fixed charge or an ionised donor": ["HSE06", "HISS", "r²SCAN"]}, "lowest_held_charges_as_the_Fermi_level_rises_through_that_gap": {"bare": {"HSE06": ["+2", "0"], "HISS": ["+2", "0"], "TASK": ["+2", "0"], "r²SCAN": ["+2", "0"]}, "passivated": {"HSE06": ["+1"], "HISS": ["+1"], "r²SCAN": ["+1"]}}, "charge_transition_levels_eV": {"bare": {"+2/+1, which are never the lowest together in HSE06": {"HSE06": 4.65, "HISS": 5.26, "TASK": 4.21, "r²SCAN": 3.79}, "+2/0": {"HSE06": 4.4, "HISS": 5.04, "TASK": 4.0, "r²SCAN": 3.57}, "+1/0, which are never the lowest together in HSE06": {"HSE06": 4.15, "HISS": 4.82, "TASK": 3.79, "r²SCAN": 3.35}}, "passivated": "No deep level was found."}, "agreement_of_the_functionals": {"spread_of_the_binding_energy_at_mid-gap": "0.56 eV, or 11% of HSE06's binding energy", "all_give_the_reaction_with_the_elements_one_sign": true, "all_give_one_effect_on_the_gap": true}, "bare_at_mid-gap_in_HSE06": [{"charge": "+2", "net_spin_moment_mu_B": 0, "atoms": [{"atom": "Hf40", "bonds_angstrom": {"O47": 2.038, "O89": 2.041, "O104": 2.047, "O179": 2.091, "O50": 2.181, "O226": 2.297}, "iao_charge": 1.59, "iao_charge_in_the_clean_stack": 1.58}, {"atom": "Hf6", "bonds_angstrom": {"O43": 2.075, "O57": 2.083, "O213": 2.103, "O77": 2.127, "O234": 2.131, "O194": 2.223, "O114": 2.347}, "iao_charge": 1.53, "iao_charge_in_the_clean_stack": 1.55}, {"atom": "Hf28", "bonds_angstrom": {"O222": 1.955, "O58": 2.078, "O57": 2.081, "O79": 2.108, "O89": 2.123, "O184": 2.294}, "iao_charge": 1.59, "iao_charge_in_the_clean_stack": 1.58}, {"atom": "O56", "bonds_angstrom": {"Hf26": 2.074, "Hf5": 2.092, "Hf9": 2.127}, "bond_angles_degrees": [103.6, 104.5, 108.1], "iao_charge": -0.77, "iao_charge_in_the_clean_stack": -0.74}, {"atom": "O92", "bonds_angstrom": {"Hf5": 2.07, "Hf20": 2.13, "Hf11": 2.153}, "bond_angles_degrees": [96.8, 102.0, 161.0], "iao_charge": -0.79, "iao_charge_in_the_clean_stack": -0.81}, {"atom": "Hf7", "bonds_angstrom": {"O249": 2.015, "O207": 2.042, "O102": 2.049, "O84": 2.052, "O193": 2.109, "O109": 2.165}, "iao_charge": 1.48, "iao_charge_in_the_clean_stack": 1.53}, {"atom": "O114", "bonds_angstrom": {"Hf1": 2.171, "Hf4": 2.22, "Hf21": 2.256, "Hf6": 2.347}, "bond_angles_degrees": [85.4, 89.4, 92.9, 106.3, 122.6, 131.1], "iao_charge": -0.82, "iao_charge_in_the_clean_stack": -0.82}, {"atom": "Hf31", "bonds_angstrom": {"O179": 2.02, "O58": 2.037, "O51": 2.074, "O215": 2.09, "O216": 2.166, "O89": 2.28}, "iao_charge": 1.59, "iao_charge_in_the_clean_stack": 1.54}], "distances_across_the_defect_angstrom": {"Hf6–Hf28": 3.86, "Hf40–Hf28": 4.08, "Hf40–Hf6": 5.03}, "new_bonds_angstrom": {"Hf3–O86": 2.25, "Hf3–O199": 2.5, "Hf6–O77": 2.13, "Hf6–O114": 2.35, "Hf6–O234": 2.13, "Hf9–O56": 2.13, "Hf9–O237": 2.77, "Hf16–O52": 2.48}, "broken_bonds_angstrom": {"Hf6–O56": 4.11, "Hf6–O92": 3.54, "Hf7–O114": 3.37, "Hf31–O99": 3.17, "Hf33–O77": 3.36, "Hf36–O89": 3.54, "O86–Al161": 2.55}, "largest_move_of_a_host_atom_angstrom": {"within 5 Å": 1.35, "beyond": 0.61}, "included_correction_for_periodic_images_eV": 0.13}], "passivated_in_HSE06": [{"charge": "+1", "net_spin_moment_mu_B": 0, "atoms": [{"atom": "F251", "bonds_angstrom": {"Hf40": 2.212, "Hf6": 2.275}, "bond_angles_degrees": [161.6], "iao_charge": -0.54}, {"atom": "Hf6", "bonds_angstrom": {"O194": 2.108, "O57": 2.109, "O77": 2.111, "O213": 2.12, "O43": 2.126, "O234": 2.193, "F251": 2.275}, "iao_charge": 1.58, "iao_charge_in_the_clean_stack": 1.55}, {"atom": "O56", "bonds_angstrom": {"Hf5": 2.062, "Hf26": 2.101, "Hf9": 2.116}, "bond_angles_degrees": [101.1, 104.0, 107.2], "iao_charge": -0.76, "iao_charge_in_the_clean_stack": -0.74}, {"atom": "O92", "bonds_angstrom": {"Hf5": 2.123, "Hf20": 2.131, "Hf11": 2.147}, "bond_angles_degrees": [94.0, 101.4, 164.5], "iao_charge": -0.8, "iao_charge_in_the_clean_stack": -0.81}, {"atom": "Hf7", "bonds_angstrom": {"O84": 2.033, "O249": 2.04, "O102": 2.057, "O207": 2.095, "O193": 2.164, "O109": 2.197}, "iao_charge": 1.52, "iao_charge_in_the_clean_stack": 1.53}, {"atom": "O114", "bonds_angstrom": {"Hf1": 2.155, "Hf21": 2.17, "Hf4": 2.24}, "bond_angles_degrees": [106.9, 115.7, 126.0], "iao_charge": -0.84, "iao_charge_in_the_clean_stack": -0.82}, {"atom": "Hf19", "bonds_angstrom": {"O83": 2.034, "O250": 2.044, "O99": 2.046, "O192": 2.13, "O216": 2.176, "O72": 2.227}, "iao_charge": 1.56, "iao_charge_in_the_clean_stack": 1.54}, {"atom": "O234", "bonds_angstrom": {"Hf21": 2.036, "Hf14": 2.129, "Hf6": 2.193}, "bond_angles_degrees": [90.6, 103.6, 131.6], "iao_charge": -0.78, "iao_charge_in_the_clean_stack": -0.75}], "new_bonds_angstrom": {"Hf3–O86": 2.31, "Hf3–O199": 2.61, "Hf6–O77": 2.11, "Hf6–O234": 2.19, "Hf6–F251": 2.28, "Hf9–O56": 2.12, "Hf16–O52": 2.2, "Hf36–O184": 2.25, "Hf40–F251": 2.21}, "broken_bonds_angstrom": {"Hf6–O56": 3.8, "Hf6–O92": 3.37, "Hf7–O114": 2.93, "Hf19–O234": 3.0, "Hf31–O99": 3.01, "Hf33–O77": 3.48, "Hf36–O52": 3.39, "O86–Al161": 2.69}, "largest_move_of_a_host_atom_angstrom": {"within 5 Å": 1.28, "beyond": 1.04}, "included_correction_for_periodic_images_eV": 0.03, "near_atoms_angstrom": {"F251": [0.0, 0.0, 0.0], "Hf40": [-1.54, 1.0, 1.23], "Hf6": [1.69, -1.38, -0.64], "O89": [-2.53, -0.09, -0.43], "O213": [2.2, -0.75, 1.31], "O57": [0.1, -2.04, -1.87], "O226": [-0.16, 0.02, 2.78], "O77": [0.56, -2.69, 0.57], "Hf28": [-1.71, -1.11, -2.09], "O111": [-0.79, 2.36, -1.52], "Hf8": [0.86, -1.77, 2.38], "O104": [-0.54, 2.76, 1.32], "O56": [2.17, 2.33, 0.02], "O79": [-0.43, 0.09, -3.22], "O194": [3.26, -0.01, -0.92], "O179": [-2.8, -0.57, 1.92], "Hf26": [0.47, 3.45, -0.48], "O92": [2.36, 0.68, -3.22], "Hf5": [3.19, 1.95, -1.74], "O43": [2.65, -2.06, -2.41], "O234": [3.47, -2.48, 0.01], "Hf14": [4.28, -0.71, 0.87], "O249": [1.81, 3.67, -2.09], "Hf1": [0.79, -3.63, -2.97], "Hf11": [1.06, -0.27, -4.64], "Hf4": [1.36, -4.59, 0.78], "O114": [2.01, -4.36, -1.35], "Hf9": [3.46, 3.74, 0.94], "Hf20": [4.02, -0.66, -3.21], "Hf21": [4.0, -3.55, -1.64], "O216": [-5.27, -2.27, 1.73], "O207": [4.12, 2.94, -3.5], "O250": [3.42, -5.17, 0.96], "O193": [1.89, 3.73, -4.84], "O102": [2.62, -4.37, -3.96], "Hf7": [3.05, 4.73, -3.31], "O99": [-5.33, -4.09, -0.39], "O83": [4.65, -3.8, 3.45], "Hf19": [5.2, -4.38, 1.58], "O72": [-5.44, 4.51, 0.98], "O192": [-4.32, -5.24, 2.84], "O84": [4.6, -5.39, -2.34], "O109": [4.13, 4.9, -5.22]}}], "higher_forms_with_the_passivant": {"charge +1": {"HSE06": [{"eV_higher": 0.15, "net_spin_moment_mu_B": 0, "new_bonds_angstrom": {"Hf6–F251": 2.25, "Hf28–F251": 2.56, "Hf40–F251": 2.18}}], "r²SCAN": [{"eV_higher": 0.05, "net_spin_moment_mu_B": 0, "new_bonds_angstrom": {"Hf6–F251": 2.24, "Hf28–F251": 2.55, "Hf40–F251": 2.18}}]}}, "charges_tried_and_not_held_with_the_passivant": {"r²SCAN": {"+3": "a hole lay in the stack's own filled states, wholly or in part", "+2": "a hole lay in the stack's own filled states, wholly or in part", "0": "an electron lay in the stack's own empty states, wholly or in part"}}, "run_times": ["r²SCAN relaxation in our DFT code, 16 runs (249 to 250 atoms): 68 to 1,197 s each on 16 vCPUs (AMD EPYC, Intel Xeon).", "search of the defect's forms with the learned potential PET-MAD, 6 runs (249 to 251 atoms): 207 to 405 s each on 16 vCPUs (AMD EPYC, Intel Xeon).", "r²SCAN single point with a search for lower states in our DFT code, 4 runs (249 to 250 atoms): 233 to 957 s each on 16 vCPUs (AMD EPYC, Intel Xeon).", "r²SCAN rough single points on the proposed forms in our DFT code, 7 runs (249 to 251 atoms): 46 to 216 s each on 16 vCPUs (AMD EPYC, Intel Xeon, Intel Xeon 6975P-C).", "relaxations with a learned potential, and not DFT, 16 runs (249 to 251 atoms): 8 to 21 s each on one shared H100.", "HSE06 relaxation in our DFT code, 5 runs (249 to 250 atoms): 454 to 754 s each on 16 vCPUs (AMD EPYC).", "HSE06 single point with a search for lower states in our DFT code (250 atoms): 50 s on one H200.", "HSE06 relaxation in our DFT code, 2 runs (249 atoms): 663 to 1,214 s each on 32 vCPUs (AMD EPYC, AMD EPYC 9755).", "HSE06 relaxation in our DFT code, 10 runs (249 to 251 atoms): 18 to 58 s each on one H100.", "HSE06 single point with a search for lower states in our DFT code, 3 runs (249 atoms): 893 to 1,674 s each on 32 vCPUs (AMD EPYC).", "HISS single point with a search for lower states in our DFT code, 3 runs (249 atoms): 1,120 to 1,898 s each on 32 vCPUs (AMD EPYC).", "HISS single point with a search for lower states in our DFT code (250 atoms): 88 s on one H200.", "TASK single point with a search for lower states in our DFT code, 4 runs (249 to 250 atoms): 205 to 1,059 s each on 16 vCPUs (AMD EPYC, Intel Xeon).", "r²SCAN relaxation in our DFT code, 46 runs (250 to 251 atoms): 12 to 58 s each on one H100.", "r²SCAN single point with a search for lower states in our DFT code, 5 runs (250 to 251 atoms): 15 to 19 s each on one H100.", "HSE06 single point with a search for lower states in our DFT code, 6 runs (250 to 251 atoms): 49 to 55 s each on one H100.", "HISS single point with a search for lower states in our DFT code (250 atoms): 74 s on one H100."]}